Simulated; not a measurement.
{"formula": "C12H16AgClN4O6", "space_group": "P-42_1c", "property": "band gap under pressure", "method": {"name": "r²SCAN+rVV10, from cells of slightly less and more volume with the shape and atoms relaxed, at 0 K", "program": "dft", "known_error": "In our tests of r²SCAN on nine mostly stiff crystals without moments, the gap's dE/d ln V was on average 1.0 eV from the measured one and its dE/dP 7 meV per GPa, though a soft crystal's error per GPa can be many times that."}, "notes": ["Its molecules, chains or layers are only weakly bound to one another, so the modulus, and any slope per GPa, is rough.", "The remaining notes are on the crystal's structure and ground state.", "r²SCAN+rVV10 puts Cu's and Ag's filled d levels too high, so such a compound's gap is typically 0.6 to 1.1 eV too narrow, and can close."], "caution": "Some of these results are doubtful; see the notes after them.", "values": {"gap_slope_with_pressure_meV_per_GPa": -20.9, "gap_slope_with_log_volume_eV": 0.28, "least_direct_gap_slope_with_log_volume_eV": 0.16, "hydrostatic_bulk_modulus_GPa": 13.6}, "structure": {"cell": {"a": 8.8, "c": 10.937}, "sites": [["Ag", "2a", 0, 0, 0], ["C", "8e", 0.0848, 0.3993, 0.1251], ["C", "8e", 0.1578, 0.2474, 0.8], ["C", "8e", 0.1575, 0.2782, 0.2055], ["O", "4d", 0, 0.5, 0.1999], ["O", "8e", 0.0456, 0.8732, 0.4237], ["N", "8e", 0.1076, 0.1727, 0.8765], ["H", "8e", 0.0098, 0.3419, 0.0598], ["H", "8e", 0.0384, 0.3285, 0.5737], ["H", "8e", 0.0711, 0.2086, 0.2506], ["H", "8e", 0.2282, 0.2041, 0.1489], ["Cl", "2b", 0, 0, 0.5]], "relaxed_in": "r²SCAN+rVV10", "starting_structure": "a measured one from the Crystallography Open Database"}, "ground_state": {"method": "r²SCAN+rVV10", "program": "dft", "energy_above_hull_meV_per_atom": 514, "band_gap_eV": 5.3, "magnetic_order": "none"}, "notes_on_the_results": {"notes": ["With 2% less and more volume (steps of 0.02 in ln V), and the shape and atoms relaxed, the pressure changes by +0.29 and −0.25 GPa, which is a bulk modulus of 13.6 GPa. Each 1% of volume changes a by 0.36% and c by 0.28%.", "The r²SCAN+rVV10 gap changes by −6 meV when squeezed and by +5 meV when stretched, so dE/d ln V is 0.28 eV and dE/dP is −20.9 meV per GPa.", "The least direct gap changes by −3 meV when squeezed and by +4 meV when stretched, so its dE/d ln V is 0.16 eV and its dE/dP is −12.1 meV per GPa.", "Its elastic constants didn't settle whether the structure is mechanically stable, and these results are for it with its symmetry kept.", "A slope of under 1 eV in the volume is within the method's error, so even its sign is unsure.", "The remaining notes are on the crystal's structure and ground state.", "Its volume ends 9% smaller than in the measured structure from which it began. The calculation leaves out thermal and zero-point expansion."]}, "run_times": {"this_property": ["r²SCAN+rVV10 relaxation in a fixed cell, 5 runs (80 atoms, 54 k-points): from 32 s (1 step) to 85 s (7 steps) on 16 vCPUs (AMD EPYC), summing to 4.7 min.", "r²SCAN+rVV10 single point with band energies, 3 runs (80 atoms, 3×3×3 k-mesh, bands at 24 k-points): 27 to 38 s each on 16 vCPUs (AMD EPYC), summing to 96 s.", "Together these used 1.7 vCPU-hours."]}}